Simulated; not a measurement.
{"formula": "CsAuBr3", "space_group": "I4/mmm", "property": "an insulator's quasiparticle gap, as photoemission measures it", "method": {"name": "a repeat of G₀W₀, starting from the crystal as relaxed in r²SCAN+rVV10", "program": "VASP 6.6.1", "settings": {"start": "r²SCAN"}, "as_run": ["G₀W₀ was repeated only on a coarser k-mesh and with the smaller bases, with no estimate of the repeat's own error. The corrections for finer meshes and for the largest basis are our DFT code's in both results, and are unchecked."], "by_quantity": ["band gap, least direct gap: G₀W₀ from r²SCAN"], "the_first_calculation_in_general": "One step of many-body perturbation theory corrects a starting functional's band edges for screened exchange and correlation. Excitons, phonons and spin–orbit coupling, which usually lower absorption edges, are left out. Started from r²SCAN it averaged 0.1 eV above 24 simple solids' measured gaps, and started from HSE06 0.3, scattering by 0.2. From r²SCAN, shallow filled d levels left gaps too narrow, by 1.4 eV in CuCl and 0.5 in ZnO, probably partly because our basis is incomplete. Our DFT code calculates the quasiparticle levels. Our own scripts extrapolate them in plane waves and k-points, interpolate the corrections onto the crystal's denser bands, and for heavy atoms may estimate spin–orbit coupling from its effect in r²SCAN."}, "notes": ["VASP repeated G₀W₀ from r²SCAN on the ground state's structure, with its own PAW files, on 1 k-point. A band edge lies off that mesh, so the two codes are taken to differ there as they do on it. VASP also repeated the runs that extrapolate the basis, up to a cutoff of 165 eV in the screening, on a coarse mesh. The corrections for finer meshes and higher cutoffs are our DFT code's."], "caution": "Some of these results are doubtful; see the notes after them.", "structure": {"cell": {"a": 7.677, "c": 11.26}, "sites": [["Cs", "4d", 0, 0.5, 0.25], ["Au", "2a", 0, 0, 0], ["Au", "2b", 0, 0, 0.5], ["Br", "4e", 0, 0, 0.2174], ["Br", "8h", 0.2704, 0.2704, 0]], "relaxed_in": "r²SCAN+rVV10", "starting_structure": "a calculated one from the Materials Project"}, "values": {"band_gap_by_G₀W₀_from_r²SCAN_in_eV": 0.77, "least_direct_gap_by_G₀W₀_from_r²SCAN_in_eV": 0.83, "excess_of_the_least_direct_gap_over_the_band_gap_by_G₀W₀_from_r²SCAN_in_eV": 0.06}, "notes_on_the_results": {"notes": ["Band gap by G₀W₀: 0.77 eV with VASP's runs in place of those of our DFT code, against 0.77 from our DFT code alone. The least direct gap is 0.83 eV, against 0.82.", "G₀W₀ was repeated only on a coarser k-mesh and with the smaller bases, with no estimate of the repeat's own error. The corrections for finer meshes and for the largest basis are our DFT code's in both results, and are unchecked."]}, "run_times": {"this_calculation": ["VASP, G₀W₀@r²SCAN quasiparticle energies with their ground state, 2 runs (10 atoms, 1 k-point): 3.1 min (912 bands, 105 eV screening cutoff) and 4.1 min (864 bands, 100 eV screening cutoff) on 16 vCPUs.", "VASP, G₀W₀@r²SCAN quasiparticle energies with their ground state (10 atoms, 1 k-point, 1,680 bands, 165 eV screening cutoff): 14 min on 60 vCPUs (AMD EPYC).", "Together these used 16 vCPU-hours."]}}